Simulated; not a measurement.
{"formula": "LaInSe2", "space_group": "Amm2", "property": "lattice thermal conductivity", "of": {"temperature_K": 300}, "method": {"name": "harmonic phonons by finite displacements in r²SCAN+rVV10", "program": "Our DFT code for the forces and phonopy 4.13 for the interpolation, with our own scripts for the force constants and sums", "known_error": "In our tests of r²SCAN, 11 of 136 crystals with a measured structure had an imaginary mode, and in 7 crystals whose lowest mode was at 20i to 73i cm⁻¹, VASP's lay within 9 cm⁻¹ of it."}, "caution": "The crystal's structure or ground state is in some doubt; see the notes after the results.", "values": {"conductivity_W_per_m_K": null}, "structure": {"cell": {"a": 4.424, "b": 4.167, "c": 11.365}, "sites": [["La", "2a", 0, 0, 0], ["In", "2b", 0.5, 0, 0.2112], ["Se", "2a", 0, 0, 0.7139], ["Se", "2b", 0.5, 0, 0.4428]], "relaxed_in": "r²SCAN+rVV10", "starting_structure": "a calculated one from the Alexandria database"}, "ground_state": {"method": "r²SCAN+rVV10", "program": "our DFT code", "energy_above_hull_meV_per_atom": 22, "magnetic_order": "none"}, "notes_on_the_results": {"notes": ["No conductivity was calculated, since the Boltzmann equation needs every phonon to be real.", "There are imaginary modes at 2 of the 6 wavevectors that were calculated. The lowest calculated mode is 20i cm⁻¹ at Γ. It has 71% of its kinetic energy on In, 18% on La and 10% on Se, and moves the atoms mostly along b. In moves furthest. So the crystal would probably distort at 0 K, unless zero-point motion prevents it. Heat can make such a structure stable, which harmonic phonons can't show.", "The remaining notes are on the crystal's structure and ground state.", "In r²SCAN+rVV10, a gap as narrow as this crystal's is often half the real one, or less."]}, "run_times": {"this_property": ["Our DFT code, r²SCAN+rVV10 single point, 9 runs (4 atoms, 512 k-points): 18 to 32 s each on 4 vCPUs (AMD EPYC), summing to 3.4 min.", "Our DFT code, r²SCAN+rVV10 single point, 28 runs (8 atoms, 256 k-points): 14 to 23 s each on 16 vCPUs (AMD EPYC), summing to 8.3 min.", "Our DFT code, r²SCAN DFPT permittivity and Born charges with their ground state (4 atoms, 420 k-points, further k-points of its own for the field's response): 45 s on 16 vCPUs (AMD EPYC).", "phonopy, phonon spectrum and thermal properties from given force constants (4 atoms): 2 s on 4 vCPUs (AMD EPYC).", "phonopy, phonon density of states from given force constants (4 atoms): 2 s on 4 vCPUs (AMD EPYC).", "Together these used 2.7 vCPU-hours."]}}